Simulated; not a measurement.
{"material": "amorphous SiO₂/largely crystalline HfO₂ with an oxide layer of 75% Tb and 25% Pr", "family": "dipole layers between amorphous silica and largely crystalline hafnia", "design": {"dopant": "Pr", "codopant": "Tb", "share": 75}, "added_cations_1e14_per_cm2": {"Pr": 1.81, "Tb": 5.44}, "method": "Learned potentials made this structure. NEP89 quenched the two films, and PET-MAD relaxed them, and then, with every mass set to 25 u, melted the middle of the stack at 5000 K, held it at 3200 K for 4.5 ps, cooled it to 1400 K in 9 ps and then to 100 K, and relaxed it. r²SCAN in our DFT code at 500 eV (PAW, Γ point, dipole correction) then relaxed it for up to 12 steps, towards 0.12 eV/Å. Atoms tagged 0 stayed where the potentials put them, and those tagged 2 moved as one body. The undoped stacks' and crystalline oxides' values were calculated beforehand in our DFT code, with the same PAW files. A threshold shift is the vacuum step of a blank, which is the same stack with a layer of HfO₂, less this stack's. The learned potential is poor for open 4f shells, so it melted La in place of Pr, and only the DFT relaxation tells the two apart. There Pr is trivalent, with its 4f electrons held in the core, so their levels are left out of the gap. The learned potential is poor for open 4f shells, so it melted Y in place of Tb, and only the DFT relaxation tells the two apart. There Tb is trivalent, with its 4f electrons held in the core, so their levels are left out of the gap.", "check_against_measurements": "This method missed its check: for six elements, differences between mean shifts were 0.32 V off, where 0.25 was allowed and predicting no change gives 0.44. That supports a large change's direction, and not its size. The other quantities are unchecked. No measured shift was compared for Pr. No measured shift was compared for Tb.", "limits": "There is no silicon channel, gate metal or fixed charge, and the layer was put at the interface by hand. The potentials have no explicit long-range electrostatics. PET-MAD's energies favour large dipoles more than r²SCAN's do, so it probably exaggerates differences between layers. The slab's free faces can set its gap. The melt's height is fixed by an assumed volume for each oxide, which the added thickness mostly repeats.", "note": "This is one small glass. Its step scatters from glass to glass by 0.6 to 1.2 V, depending on the layer, so only the mean of many is a prediction. A state's shares are as our DFT code divides it among the atoms, and another division would give other shares.", "caution": "Some of these results are doubtful; see the notes after them.", "zero_of_the_shifts": "The blank only adds HfO₂ to HfO₂, which should shift nothing, yet its vacuum step lies 0.26 ± 0.05 V from that of the stack with no layer, for an unknown cause. So the zero of these shifts is unsure by about that much, and those from the blank were mostly more negative than the measured ones.", "threshold_shift_of_all_cells_V": {"mean": -0.464, "standard_error": 0.074, "cells": 128, "mean_from_the_stack_with_no_layer": -0.199}, "r2SCAN": {"vacuum_step_hafnia_less_silica_eV": -1.696, "slab_gap_eV": 4.133, "highest_filled_state_shares": {"O": 0.95, "Si": 0.04, "Hf": 0.0, "Pr": 0.01, "Tb": 0.0}, "lowest_empty_state_shares": {"O": 0.39, "Si": 0.0, "Hf": 0.61, "Pr": 0.0, "Tb": 0.0}, "threshold_shift_V": 0.812, "largest_force_left_eV_per_angstrom": 0.054, "dopants": {"Pr": {"effective_coordination_number": 5.23, "oxygen_bond_angstrom": 2.403, "share_of_its_oxygens_on_Si": 0.82, "share_of_its_oxygens_on_Hf": 0.0}, "Tb": {"effective_coordination_number": 4.46, "oxygen_bond_angstrom": 2.24, "share_of_its_oxygens_on_Si": 0.42, "share_of_its_oxygens_on_Hf": 0.5}}, "Si_O_Si_bridges": 41, "oxygens_on_one_Si": 14, "O_O_bonds": 0}, "structure_from_the_learned_potentials": {"cell_angstrom": [10.5, 10.5, 29.0], "elements": "O Si O O O O Si O O O Si O O Si O O Si Si Si O O Si O O O Si Si O Si O O O Si O O Si Si O O Si O Si O Si O O O O Si Si O O Si O O Si O O Si O O O O O O O Si O O O Si O O O Hf O O O O O Hf O O Hf O O Hf O O O Hf O O O Hf O O O Hf O Hf O O O O O O O O O O O Hf O O Hf Hf Hf O O Hf O O Hf Hf Hf Hf Hf Hf Hf O O O Hf Hf Hf O O O O O O Hf O O O Pr O O O Tb O O O O O Tb O Tb Tb O Pr Tb Tb", "tags": "01001000101100110111010010110011010010011000100000010010000101110110111111221222111211221221211221211122211212222211212222212122211111112111121211111111111111111111", "positions_angstrom": [[7.891, 5.193, 6.322], [9.513, 1.696, 10.214], [6.822, 0.282, 8.052], [1.609, 0.13, 8.003], [1.117, 1.649, 10.455], [0.536, 1.276, 5.881], [8.693, 3.921, 6.987], [8.406, 7.182, 8.024], [3.356, 0.834, 11.965], [0.491, 7.145, 7.916], [8.971, 4.666, 10.063], [7.889, 1.881, 9.85], [2.058, 3.404, 5.373], [9.74, 7.282, 8.962], [9.781, 6.071, 10.112], [7.247, 9.18, 9.964], [4.563, 2.6, 8.261], [2.199, 5.747, 13.745], [4.078, 7.43, 11.653], [5.174, 5.425, 9.41], [5.439, 8.671, 7.756], [8.667, 9.281, 10.788], [3.94, 5.146, 5.234], [1.858, 6.798, 5.643], [2.601, 5.001, 9.817], [4.308, 0.776, 5.932], [5.078, 8.989, 15.582], [0.654, 5.846, 13.341], [6.03, 9.64, 8.906], [7.02, 7.79, 5.85], [4.279, 8.938, 12.11], [6.034, 0.406, 12.231], [7.302, 1.797, 8.318], [9.794, 8.689, 9.734], [4.41, 7.724, 5.488], [0.564, 7.515, 6.32], [6.36, 0.538, 13.859], [9.622, 7.086, 5.692], [4.414, 2.258, 5.184], [5.881, 5.266, 10.84], [9.366, 0.328, 11.184], [1.221, 1.483, 8.805], [6.127, 2.892, 8.359], [3.434, 6.524, 5.97], [3.614, 9.007, 16.35], [3.928, 3.719, 7.306], [5.436, 10.142, 5.575], [4.317, 1.161, 7.524], [8.194, 6.815, 6.443], [3.628, 3.622, 5.718], [8.135, 2.38, 7.034], [3.141, 6.716, 12.759], [0.884, 2.815, 6.302], [3.536, 6.479, 7.58], [10.042, 1.425, 8.719], [1.424, 10.497, 6.381], [8.848, 4.271, 8.547], [2.868, 0.084, 5.644], [5.616, 8.594, 6.139], [7.686, 5.082, 13.56], [0.703, 9.109, 6.062], [2.631, 0.968, 16.234], [5.447, 4.028, 11.807], [4.9, 10.212, 9.924], [10.112, 3.799, 6.213], [3.857, 2.442, 9.664], [3.622, 6.02, 9.144], [1.507, 2.741, 7.818], [3.594, 7.371, 10.11], [8.711, 8.386, 12.098], [4.622, 10.422, 11.532], [9.484, 7.806, 15.272], [6.36, 9.339, 16.627], [10.207, 3.454, 19.748], [10.056, 0.696, 22.287], [8.308, 10.08, 22.0], [9.536, 3.331, 10.927], [6.556, 9.758, 23.812], [8.307, 7.356, 21.808], [8.304, 2.106, 21.8], [0.871, 1.695, 16.072], [3.077, 3.398, 19.131], [4.871, 1.034, 18.093], [4.805, 8.61, 23.389], [8.472, 6.133, 18.028], [10.091, 6.099, 20.082], [1.305, 8.612, 23.393], [1.305, 4.833, 22.002], [5.442, 7.574, 14.926], [4.805, 10.081, 21.997], [8.305, 3.357, 23.386], [6.483, 0.938, 20.188], [8.306, 4.831, 22.0], [1.48, 8.956, 18.193], [10.065, 10.157, 18.608], [3.057, 2.065, 23.756], [3.06, 7.316, 23.765], [10.127, 10.456, 16.418], [6.556, 5.945, 22.291], [3.017, 0.931, 20.116], [8.241, 2.335, 19.581], [0.726, 1.73, 14.122], [4.803, 4.832, 22.001], [6.552, 7.317, 23.76], [6.555, 2.065, 23.754], [4.45, 9.157, 18.889], [2.993, 4.346, 13.595], [4.802, 7.357, 21.805], [1.164, 1.027, 18.24], [4.803, 2.106, 21.8], [10.052, 2.064, 23.759], [1.305, 10.082, 22.0], [3.055, 0.696, 22.285], [1.302, 7.359, 21.81], [5.532, 6.609, 11.725], [8.367, 7.429, 19.599], [8.307, 8.609, 23.391], [1.4, 2.328, 19.722], [3.054, 9.758, 23.813], [1.302, 2.109, 21.803], [4.804, 3.357, 23.386], [10.057, 9.756, 23.816], [10.053, 7.314, 23.768], [1.214, 7.366, 19.606], [10.055, 5.947, 22.294], [4.732, 2.228, 19.694], [1.304, 3.359, 23.388], [6.557, 0.694, 22.285], [3.054, 5.947, 22.293], [6.429, 10.114, 18.565], [8.528, 8.849, 17.956], [8.211, 0.786, 18.31], [1.182, 6.138, 17.988], [4.908, 7.38, 19.702], [8.481, 9.336, 15.917], [3.083, 10.392, 17.894], [6.555, 4.505, 23.814], [6.709, 8.619, 19.821], [6.63, 6.149, 20.096], [0.83, 3.554, 17.04], [10.074, 8.641, 19.943], [10.055, 4.504, 23.816], [10.04, 4.781, 18.243], [3.053, 4.505, 23.816], [7.719, 10.27, 14.347], [1.332, 9.119, 13.926], [5.289, 5.38, 14.294], [3.012, 6.625, 20.184], [8.427, 3.546, 17.947], [5.11, 10.304, 14.603], [3.073, 4.951, 17.254], [7.508, 4.986, 10.715], [2.462, 6.24, 15.31], [6.582, 2.126, 14.044], [6.363, 3.37, 19.511], [4.684, 6.191, 18.166], [1.295, 0.268, 12.705], [5.059, 4.449, 16.34], [7.436, 3.247, 12.501], [9.201, 6.733, 13.37], [10.021, 0.962, 20.178], [2.843, 3.332, 11.375], [6.557, 4.923, 17.99], [1.45, 8.214, 15.744]]}, "structure_after_r2SCAN": {"cell_angstrom": [10.5, 10.5, 29.0], "elements": "O Si O O O O Si O O O Si O O Si O O Si Si Si O O Si O O O Si Si O Si O O O Si O O Si Si O O Si O Si O Si O O O O Si Si O O Si O O Si O O Si O O O O O O O Si O O O Si O O O Hf O O O O O Hf O O Hf O O Hf O O O Hf O O O Hf O O O Hf O Hf O O O O O O O O O O O Hf O O Hf Hf Hf O O Hf O O Hf Hf Hf Hf Hf Hf Hf O O O Hf Hf Hf O O O O O O Hf O O O Pr O O O Tb O O O O O Tb O Tb Tb O Pr Tb Tb", "tags": "01001000101100110111010010110011010010011000100000010010000101110110111111221222111211221221211221211122211212222211212222212122211111112111121211111111111111111111", "positions_angstrom": [[7.891, 5.193, 6.322], [9.521, 1.718, 10.198], [6.822, 0.282, 8.052], [1.609, 0.13, 8.003], [1.083, 1.692, 10.44], [0.536, 1.276, 5.881], [8.693, 3.921, 6.987], [8.406, 7.182, 8.024], [3.256, 0.827, 11.862], [0.491, 7.145, 7.916], [8.97, 4.672, 10.052], [7.89, 1.899, 9.853], [2.058, 3.404, 5.373], [9.74, 7.282, 8.962], [9.768, 6.084, 10.124], [7.224, 9.189, 9.971], [4.563, 2.6, 8.261], [2.173, 5.788, 13.575], [4.114, 7.485, 11.568], [5.174, 5.446, 9.336], [5.439, 8.671, 7.756], [8.651, 9.296, 10.767], [3.94, 5.146, 5.234], [1.858, 6.798, 5.643], [2.609, 5.025, 9.841], [4.308, 0.776, 5.932], [4.965, 8.999, 15.324], [0.64, 5.81, 13.131], [6.03, 9.64, 8.906], [7.02, 7.79, 5.85], [4.328, 8.983, 12.045], [5.939, 0.613, 12.094], [7.302, 1.797, 8.318], [9.78, 8.698, 9.723], [4.41, 7.724, 5.488], [0.564, 7.515, 6.32], [6.225, 0.65, 13.736], [9.622, 7.086, 5.692], [4.414, 2.258, 5.184], [5.872, 5.293, 10.761], [9.371, 0.334, 11.157], [1.221, 1.483, 8.805], [6.127, 2.892, 8.359], [3.434, 6.524, 5.97], [3.507, 9.066, 16.092], [3.928, 3.719, 7.306], [5.436, 10.142, 5.575], [4.317, 1.161, 7.524], [8.194, 6.815, 6.443], [3.628, 3.622, 5.718], [8.135, 2.38, 7.034], [3.169, 6.729, 12.633], [0.884, 2.815, 6.302], [3.536, 6.479, 7.58], [10.038, 1.419, 8.704], [1.424, 10.497, 6.381], [8.848, 4.271, 8.547], [2.868, 0.084, 5.644], [5.616, 8.594, 6.139], [7.608, 5.021, 13.444], [0.703, 9.109, 6.062], [2.519, 1.065, 15.876], [5.382, 4.074, 11.728], [4.86, 10.225, 9.855], [10.112, 3.799, 6.213], [3.86, 2.426, 9.657], [3.614, 6.03, 9.129], [1.507, 2.741, 7.818], [3.607, 7.416, 10.04], [8.655, 8.408, 12.074], [4.562, 10.479, 11.439], [9.385, 7.816, 15.062], [6.264, 9.358, 16.343], [10.107, 3.613, 19.412], [9.942, 0.85, 21.92], [8.195, 10.234, 21.633], [9.532, 3.345, 10.913], [6.443, 9.912, 23.445], [8.193, 7.51, 21.441], [8.19, 2.261, 21.434], [0.764, 1.804, 15.761], [2.975, 3.538, 18.811], [4.767, 1.171, 17.726], [4.691, 8.765, 23.022], [8.378, 6.282, 17.668], [9.98, 6.238, 19.728], [1.191, 8.766, 23.026], [1.191, 4.988, 21.636], [5.341, 7.591, 14.67], [4.691, 10.235, 21.631], [8.191, 3.512, 23.02], [6.368, 1.082, 19.83], [8.192, 4.986, 21.634], [1.384, 9.105, 17.91], [9.969, 10.285, 18.282], [2.943, 2.219, 23.39], [2.946, 7.471, 23.398], [10.04, 10.531, 16.093], [6.442, 6.099, 21.925], [2.908, 1.078, 19.751], [8.139, 2.471, 19.216], [0.589, 1.804, 13.82], [4.689, 4.987, 21.634], [6.438, 7.471, 23.393], [6.441, 2.22, 23.388], [4.344, 9.324, 18.586], [2.979, 4.383, 13.506], [4.688, 7.512, 21.438], [1.057, 1.158, 17.892], [4.689, 2.261, 21.434], [9.938, 2.218, 23.393], [1.191, 10.236, 21.633], [2.941, 0.85, 21.919], [1.188, 7.514, 21.444], [5.563, 6.652, 11.632], [8.256, 7.568, 19.246], [8.193, 8.764, 23.024], [1.286, 2.481, 19.358], [2.94, 9.912, 23.446], [1.188, 2.263, 21.436], [4.69, 3.512, 23.02], [9.943, 9.911, 23.449], [9.939, 7.469, 23.402], [1.102, 7.506, 19.262], [9.941, 6.102, 21.928], [4.632, 2.365, 19.332], [1.19, 3.514, 23.022], [6.443, 0.849, 21.918], [2.94, 6.102, 21.926], [6.316, 10.256, 18.22], [8.443, 8.976, 17.644], [8.102, 0.919, 17.954], [1.032, 6.333, 17.61], [4.802, 7.536, 19.343], [8.401, 9.39, 15.625], [2.989, 10.533, 17.555], [6.441, 4.66, 23.448], [6.606, 8.764, 19.47], [6.52, 6.296, 19.733], [0.738, 3.668, 16.75], [9.963, 8.783, 19.623], [9.941, 4.659, 23.45], [9.934, 4.929, 17.899], [2.939, 4.66, 23.45], [7.612, 10.388, 14.114], [1.211, 9.048, 13.709], [5.239, 5.371, 14.05], [2.899, 6.737, 19.81], [8.339, 3.679, 17.603], [4.984, 10.346, 14.388], [2.994, 5.063, 16.971], [7.489, 4.981, 10.658], [2.38, 6.316, 15.116], [6.415, 2.223, 14.019], [6.258, 3.507, 19.161], [4.592, 6.389, 17.793], [1.178, 0.22, 12.512], [4.945, 4.478, 16.11], [7.35, 3.164, 12.373], [9.153, 6.657, 13.209], [9.911, 1.118, 19.816], [2.802, 3.314, 11.362], [6.459, 5.065, 17.644], [1.319, 8.224, 15.59]]}, "notes_on_the_results": {"known_limit": "Where our DFT code holds a lanthanide's 4f shell in the core, it uses pslibrary's PAW files with an added f projector. That projector was set by agreement with VASP, so a repeat in VASP isn't wholly independent. "}, "run_times": ["melt and quench of 2 cells with the learned potential PET-MAD, 64 runs (164 atoms): 2,642 to 5,636 s each on 4 vCPUs (AMD EPYC, Intel Xeon).", "r²SCAN relaxation in our DFT code, 128 runs (164 atoms): 145 to 1,518 s each on 16 vCPUs (AMD EPYC, Intel Xeon).", "HSE06 single point in our DFT code, 4 runs (164 atoms): 459 to 726 s each on 16 vCPUs (AMD EPYC)."]}